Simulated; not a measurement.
{"formula": "Pd4AgSb", "space_group": "C2/m", "property": "optical response and colour of a metal", "method": {"name": "r²SCAN", "program": "dft", "known_error": "In our tests on 21 metals, its reflectance near 633 nm missed the measured one by 4 percentage points in the median, but by 19 to 28 in copper, TiN and AuAl₂, and in an earlier test by 38 in VN."}, "notes": ["The spectrum is that of independent particles, without local fields or spin–orbit coupling. The free electrons' damping isn't calculated, but taken as 0.1 eV. The transitions between bands are smeared by 0.1 eV, and their lifetimes, which would smooth peaks and dips, are left out.", "A reflectance is a flat surface's at normal incidence, and the colour is that of its mirror reflection in daylight. They and ε are means over polarisations. The film is free-standing and has that mean ε, and the sunlight is AM1.5G. The sphere is far smaller than the wavelength, and a value for a range is a mean over photon energy.", "The lowest plasmon is taken as the first energy at which ε₁ rises through zero with an ε₂ under 2, or under 5 if that zero is sharp."], "structure": {"cell": {"a": 9.002, "b": 3.91, "c": 5.82, "beta": 108.82}, "sites": [["Pd", "4i", 0.3332, 0, 0.1697], ["Pd", "4i", 0.3368, 0, 0.6657], ["Ag", "2a", 0, 0, 0], ["Sb", "2c", 0, 0, 0.5]], "relaxed_in": "r²SCAN", "starting_structure": "a calculated one from the Alexandria database"}, "values": {"unscreened_plasma_energy_of_free_electrons_eV": 5.42, "least_unscreened_plasma_energy_over_polarisations_eV": 4.44, "polarisation_of_plasmon_and_onset": "in the direction in which the crystal conducts best", "lowest_plasmon_eV": null, "interband_onset_eV": null, "reflectance_percent": {"450 nm": 51, "550 nm": 58, "633 nm": 62, "650 nm": 63}, "permittivity_at_633_nm": {"ε1": -8.0, "ε2": 16}, "interband_ε2": {"0.5 eV": 86, "0.75 eV": 47, "1 eV": 34, "1.25 eV": 27, "1.5 eV": 21, "2 eV": 15, "3 eV": 10, "5 eV": 5.9}, "plasmonic_quality_−ε1/ε2_at_633_nm": 0.51, "colour_CIELAB": {"L*": 81, "a*": 1, "b*": 6, "C*": 6}, "sunlight_absorbed_by_an_opaque_piece_percent": 34, "daylight_through_a_10_nm_film_percent": 30, "width_of_hyperbolic_range_eV": 0.0, "absorption_of_a_small_sphere_in_water_um2_per_um3": {"400 to 700 nm": 21, "700 to 1350 nm": 4.7}, "mean_interband_ε2_from_800_to_2500_nm": 39}, "ground_state": {"method": "r²SCAN", "program": "dft", "energy_above_hull_meV_per_atom": 59, "magnetic_order": "none"}, "notes_on_the_results": {"notes": ["The free electrons' plasma energy is 5.42 eV (6.0 along a, 5.7 along b and 4.4 perpendicular to the ab plane). The plasmon is given for light polarised in the direction in which the crystal conducts best. That polarisation's ε₁ first rises through zero at 6.04 eV, but with an ε₂ of 4.3 that is too damped to count as a plasmon. With such a loss a zero counts only if its width is under a fifth of its energy, and this one's width is 6.00 eV. That polarisation has no plasmon up to 24 eV.", "For light polarised in the direction in which the crystal conducts best, the ε₂ of the transitions between bands is already over 1 at 0.3 eV, the lowest energy that is looked at, so no onset is given.", "At 633 nm, depending on the polarisation, the reflectance runs from 58 to 64%, a contrast of 6 points.", "The absorption of a small sphere of it in water has no strong, clear peak between 0.5 and 5 eV, but rises to 68 μm² per μm³ by 5 eV. The sphere's plasmon needs ε₁ near −3.5 and a small ε₂.", "From 5.98 eV to 8 eV, the highest that is looked at, ε₁ is negative for one polarisation and positive for another, and that is the widest of several such stretches. But to count as hyperbolic it has to be larger in size than ε₂ in both, and no such range is 0.05 eV wide. Within that stretch it comes nearest at 7.20 eV, where ε is −0.42 + 3.8i along b and 0.49 + 4.2i perpendicular to the bc plane."]}, "run_times": {"this_property": ["r²SCAN single point with independent-particle optics (6 atoms, 648 k-points, 324-point k-mesh for the optics, 104 bands, k·p interpolation between the k-points): 66 s on 4 vCPUs (AMD EPYC)."]}}